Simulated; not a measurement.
{"formula": "C10H6CrO5", "space_group": "P-1", "property": "electric field gradients and quadrupole couplings", "method": {"name": "r²SCAN+rVV10", "program": "dft", "known_error": "In our tests on 74 crystals, 83 quadrupole couplings of various elements lay typically 10% from the measured ones, and within 25% four times in five, though small ones can be far off."}, "notes": ["The gradients are for atoms at rest. Vzz is the tensor's principal value of largest size. A coupling is the size of eQVzz/h, for the isotope's tabulated quadrupole moment Q (Stone, IAEA, INDC(NDS)-0833, 2021). A site's number counts its element's sites in the structure's order.", "Our tests had no ²H. Where water or a CH₃, NH₃ or NH₄ group turns, a measured coupling is an average, and can be far smaller.", "The remaining notes are on the crystal's structure and ground state.", "In a crystal of molecules, the gap in r²SCAN+rVV10 was typically 35 to 45% narrower than by G₀W₀ in our tests."], "caution": "Some of these results are doubtful; see the notes after them.", "values": {"sites": {"Cr": {"Vzz_1e21_V_per_m2": 2.6, "asymmetry": 0.36, "isotope": "53Cr", "quadrupole_coupling_size_MHz": 9.42, "highest_NQR_line_MHz": 4.81}, "H1": {"Vzz_1e21_V_per_m2": 2.84, "asymmetry": 0.04, "isotope": "2H", "quadrupole_coupling_size_MHz": 0.196, "highest_NQR_line_MHz": 0.149}, "H2": {"Vzz_1e21_V_per_m2": 2.8, "asymmetry": 0.05, "isotope": "2H", "quadrupole_coupling_size_MHz": 0.193, "highest_NQR_line_MHz": 0.147}, "H3": {"Vzz_1e21_V_per_m2": 2.85, "asymmetry": 0.05, "isotope": "2H", "quadrupole_coupling_size_MHz": 0.197, "highest_NQR_line_MHz": 0.151}, "H4": {"Vzz_1e21_V_per_m2": 2.87, "asymmetry": 0.05, "isotope": "2H", "quadrupole_coupling_size_MHz": 0.199, "highest_NQR_line_MHz": 0.151}, "H5": {"Vzz_1e21_V_per_m2": 2.21, "asymmetry": 0.16, "isotope": "2H", "quadrupole_coupling_size_MHz": 0.153, "highest_NQR_line_MHz": 0.121}, "H6": {"Vzz_1e21_V_per_m2": 2.88, "asymmetry": 0.06, "isotope": "2H", "quadrupole_coupling_size_MHz": 0.199, "highest_NQR_line_MHz": 0.152}, "C1": {"Vzz_1e21_V_per_m2": 1.86, "asymmetry": 0.55}, "C2": {"Vzz_1e21_V_per_m2": -6.29, "asymmetry": 0.04}, "C3": {"Vzz_1e21_V_per_m2": 3.47, "asymmetry": 0.3}, "C4": {"Vzz_1e21_V_per_m2": -6.38, "asymmetry": 0.05}, "C5": {"Vzz_1e21_V_per_m2": 3.13, "asymmetry": 0.35}, "C6": {"Vzz_1e21_V_per_m2": 3.57, "asymmetry": 0.75}, "C7": {"Vzz_1e21_V_per_m2": 3.23, "asymmetry": 0.25}, "C8": {"Vzz_1e21_V_per_m2": 2.96, "asymmetry": 0.2}, "C9": {"Vzz_1e21_V_per_m2": -6.45, "asymmetry": 0.05}, "C10": {"Vzz_1e21_V_per_m2": 3.18, "asymmetry": 0.14}, "O1": {"Vzz_1e21_V_per_m2": -0.42, "asymmetry": 0.8, "Vzz_axis": "at 84° to its shortest bond (to C)", "isotope": "17O", "quadrupole_coupling_size_MHz": 0.262, "highest_NQR_line_MHz": 0.071}, "O2": {"Vzz_1e21_V_per_m2": -0.72, "asymmetry": 0.52, "Vzz_axis": "at 87° to its shortest bond (to C)", "isotope": "17O", "quadrupole_coupling_size_MHz": 0.443, "highest_NQR_line_MHz": 0.127}, "O3": {"Vzz_1e21_V_per_m2": -13.1, "asymmetry": 0.39, "Vzz_axis": "at 86° to its shortest bond (to C)", "isotope": "17O", "quadrupole_coupling_size_MHz": 8.09, "highest_NQR_line_MHz": 2.36}, "O4": {"Vzz_1e21_V_per_m2": 12.4, "asymmetry": 0.13, "Vzz_axis": "at 47° to the line to its nearest atom, an H", "isotope": "17O", "quadrupole_coupling_size_MHz": 7.7, "highest_NQR_line_MHz": 2.3}, "O5": {"Vzz_1e21_V_per_m2": 0.56, "asymmetry": 0.39, "Vzz_axis": "at 82° to its shortest bond (to C)", "isotope": "17O", "quadrupole_coupling_size_MHz": 0.346, "highest_NQR_line_MHz": 0.101}}}, "structure": {"cell": {"a": 6.769, "b": 7.047, "c": 10.947, "alpha": 88.81, "beta": 82.64, "gamma": 64.46}, "sites": [["Cr", "2i", 0.1973, 0.1296, 0.2135], ["H", "2i", 0.0814, 0.4103, 0.7881], ["H", "2i", 0.1566, 0.1274, 0.487], ["H", "2i", 0.3034, 0.4801, 0.1101], ["H", "2i", 0.3851, 0.811, 0.8068], ["H", "2i", 0.4827, 0.62, 0.4223], ["H", "2i", 0.4564, 0.989, 0.6185], ["C", "2i", 0.0135, 0.3728, 0.3593], ["C", "2i", 0.0334, 0.9896, 0.2663], ["C", "2i", 0.0549, 0.4709, 0.2518], ["C", "2i", 0.0731, 0.1845, 0.0708], ["C", "2i", 0.1926, 0.2066, 0.4076], ["C", "2i", 0.2139, 0.5735, 0.5814], ["C", "2i", 0.2738, 0.4084, 0.1943], ["C", "2i", 0.4084, 0.1433, 0.3489], ["C", "2i", 0.4124, 0.8828, 0.1404], ["C", "2i", 0.4489, 0.2439, 0.2413], ["O", "2i", 0.0069, 0.7779, 0.0194], ["O", "2i", 0.0782, 0.0915, 0.6973], ["O", "2i", 0.25, 0.6775, 0.4969], ["O", "2i", 0.3674, 0.4088, 0.625], ["O", "2i", 0.4558, 0.2762, 0.904]], "relaxed_in": "r²SCAN+rVV10", "starting_structure": "a measured one from the Crystallography Open Database"}, "ground_state": {"method": "r²SCAN+rVV10", "program": "dft", "energy_above_hull_meV_per_atom": 338, "magnetic_order": "none"}, "notes_on_the_results": {"notes": ["By Löwdin's projections, O2's p orbital along the axis of Vzz holds 1.53 electrons, and the two across it 1.54 each on average; O3's p orbital along the axis of Vzz holds 1.80 electrons, and the two across it 1.49 each on average; O4's p orbital along the axis of Vzz holds 1.36 electrons, and the two across it 1.73 each on average. These counts move charge from anions to cations, so they compare only between sites with like neighbours, and to about 0.03 electron. In our tests such counts followed large changes of a gradient, but not always those of about 10%.", "Where the asymmetry is near 1, Vzz's sign and axis say little.", "The remaining notes are on the crystal's structure and ground state.", "Its volume ends 7% smaller than in the measured structure from which it began. The calculation leaves out thermal and zero-point expansion."]}, "run_times": {"this_property": ["r²SCAN+rVV10 single point with electric field gradients (44 atoms, 90 k-points): 30 s on 16 vCPUs (Intel Xeon).", "r²SCAN+rVV10 single point (44 atoms, 90 k-points): 29 s on 16 vCPUs (AMD EPYC).", "Together these used 16 vCPU-minutes."]}}